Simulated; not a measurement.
{"formula": "FeReF6", "space_group": "C2/m", "property": "band gap", "method": {"name": "HSE06, without phonons or spin–orbit coupling", "program": "dft", "known_error": "In our tests on 44 magnetic insulators of 3d metals, HSE06 missed the measured gap, mostly an edge of absorption, by 0.7 eV on average, and was usually too wide."}, "notes": ["The least direct gap is taken within one spin.", "HSE06's band edges were sought on its k-mesh, at points where the ground state's bands lie at or near their edges, and where its own levels pointed to a narrower gap. So a place that symmetry doesn't fix is usually taken from those bands, and is only rough.", "Excitations within a partly filled d shell can absorb light far below this gap.", "Spin–orbit coupling, which is left out, may change this gap.", "An atomic sphere holds only a third to three quarters of a 4d or 5d ion's spin.", "Coordinates of k are in the reciprocal axes of the conventional cell.", "The remaining notes are on the crystal's structure and ground state.", "The magnetic orders were compared without spin–orbit coupling, which is strong on Re, and can change which is lowest.", "r²SCAN+U can choose the wrong magnetic order, or give one to a crystal that really has none."], "caution": "The crystal's structure or ground state is in some doubt; see the notes after the results.", "values": {"band_gap_eV": 3.07, "gap_type": "between opposite spins", "valence_top_at": "near k = (0.2, 0, 0)", "conduction_bottom_at": "zone-boundary point k = (1, 0, 0)", "least_direct_gap_eV": 3.98, "least_direct_gap_at": "near k = (0.2, 0, 0)", "band_gap_with_spin_orbit_eV": null, "sizes_of_the_largest_moments_within_atomic_spheres_μB": {"Fe": 3.49, "Re": 1.5}}, "structure": {"cell": {"a": 9.203, "b": 5.744, "c": 5.237, "beta": 124.15}, "sites": [["Fe", "2a", 0, 0, 0], ["Re", "2d", 0, 0.5, 0.5], ["F", "4i", 0.2587, 0, 0.3916], ["F", "8j", 0.0631, 0.2586, 0.8096]], "relaxed_in": "r²SCAN+U (U = 2.5 eV on Fe)", "starting_structure": "a calculated one from the Alexandria database"}, "ground_state": {"method": "r²SCAN+U", "program": "dft", "energy_above_hull_meV_per_atom": 9, "band_gap_eV": 2.17, "band_gap_with_spin_orbit_eV": 1.99, "magnetic_order": "ferrimagnetic"}, "notes_on_the_results": {"notes": ["The valence top is in the minority spin, and the conduction bottom in the other.", "HSE06 with spin–orbit coupling isn't set up here for magnets. The change that the coupling makes in r²SCAN+U would leave a gap of 2.88 eV, but what it does to this partly filled shell there needn't hold in HSE06.", "The remaining notes are on the crystal's structure and ground state.", "The crystal lies 9 meV per atom above another structure of this formula, one from our own calculations in space group P-1."]}, "run_times": {"this_property": ["HSE06 single point with band energies (8 atoms, 60 k-points, bands at 6 k-points, spin-polarised): 23 s on 16 vCPUs (AMD EPYC)."]}}